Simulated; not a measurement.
{"formula": "Sc6Mg2ON", "space_group": "Fm-3m", "property": "plasma frequency and Fermi velocity", "method": {"name": "r²SCAN", "program": "The DFT code and BoltzTraP2 26.3.1", "known_error": "In our tests on 28 metals, its plasma frequencies missed the measured ones by 13% in the median and were mostly too high, most of all in the magnets Fe and FeSn, at 1.7 and 2.6 times the measured."}, "notes": ["BoltzTraP2 interpolated the bands from 56 irreducible k-points. The sums over the Fermi surface are at 300 K, without spin–orbit coupling. The plasma frequency is Drude's, unscreened. All electrons are taken to have one mean free path λ, which isn't calculated. Correlations that make electrons heavier are left out."], "values": {"plasma_frequency_eV": 2.16, "rms_fermi_velocity_1e5_m_per_s": 2.9, "resistivity_times_mean_free_path_1e-16_ohm_m2": 31.1}, "structure": {"cell": {"a": 8.994}, "sites": [["Sc", "24e", 0.2523, 0, 0], ["Mg", "8c", 0.25, 0.25, 0.25], ["O", "4a", 0, 0, 0], ["N", "4b", 0.5, 0.5, 0.5]], "relaxed_in": "r²SCAN", "starting_structure": "a calculated one from the Alexandria database"}, "ground_state": {"method": "r²SCAN", "program": "dft", "energy_above_hull_meV_per_atom": 0, "magnetic_order": "none"}, "notes_on_the_results": {"notes": ["On their own k-mesh, these sums have 0.39 states per eV and atom at the Fermi level."]}, "run_times": {"this_property": ["r²SCAN single point with band energies, 2 runs (10 atoms, 6×6×6 k-mesh): 8 s (bands at 22 k-points) and 14 s (bands at 56 k-points) on 4 vCPUs (AMD EPYC).", "r²SCAN single point with band energies (10 atoms, 6×6×6 k-mesh, bands at 320 k-points): 16 s on 16 vCPUs (AMD EPYC).", "BoltzTraP2, band interpolation and Boltzmann transport, 2 runs (10 atoms, 9 bands): 3 s (22 irreducible k-points) and 3 s (56 irreducible k-points) on 4 vCPUs (AMD EPYC).", "Together these used 6.1 vCPU-minutes."]}}